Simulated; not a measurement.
{"formula": "Cr2N", "space_group": "P-31m", "property": "surface energy and work function", "of": {"face": "(1 1 -2 1)", "terminations": ["3 Cr, with 2 N at 0.15 Å beneath it as cut", "N, with 3 Cr at 0.91 Å beneath it as cut"]}, "method": {"name": "r²SCAN on a slab", "program": "dft", "known_error": "In our r²SCAN tests on four faces of Fe and Ni, work functions were 0.25 to 1.0 eV too low, and Fe's mean surface energy matched measurement; other magnets' are untested."}, "notes": ["The slab was started in the crystal's magnetic order, and no other was tried at the face.", "The surface stress is rough: in our test on one face of a metal, it went from 0.8 to 1.9 N/m with the mesh and the thickness.", "The moments are sizes, for each element's outermost atoms, however deep those lie. Each is within a sphere whose radius is about 0.4 of its atom's shortest bond, so a change in that bond at the face changes the value by that alone.", "The cut breaks 48.3 Cr–Cr (2.65 to 2.91 Å) and 16.1 Cr–N (1.97 to 1.99 Å) bonds per nm², for the two new faces together.", "The slab's two sides differ, so its energy and stress are their means, and any pair of numbers is in the order of the terminations.", "The slab is bare and stoichiometric. A learned potential (PET-OMat) chose its cut and starting positions, from which r²SCAN relaxed it, with its middle held. A reconstruction may have been missed, and no other thickness was tried.", "The remaining notes are on the crystal's structure and ground state.", "A real form can lie above another if it is made at high pressure or temperature. DFT can also misrank two forms, as r²SCAN puts rutile above anatase, and hcp Co above bcc.", "r²SCAN can give a metal moments that are too large, or that the real one lacks, and can choose the wrong order.", "r²SCAN puts the magnetic metals Cr, Fe and Co too low in energy beside many of their compounds, so this crystal's energy above the hull may be too high."], "caution": "The crystal's structure or ground state is in some doubt; see the notes after the results.", "structure": {"cell": {"a": 4.852, "c": 4.534}, "sites": [["Cr", "6k", 0.3352, 0, 0.2455], ["N", "1a", 0, 0, 0], ["N", "2d", "1/3", "2/3", 0.5]], "relaxed_in": "r²SCAN", "starting_structure": "a measured one from the Crystallography Open Database", "slab": {"atoms": 90, "thickness_A": 10.6, "surface_cell": {"a": 6.71, "b": 13.21, "gamma": 78.6}}}, "values": {"mean_surface_energy_J_per_m2": 1.75, "work_function_eV": [4.48, 4.57], "mean_tensile_surface_stress_averaged_over_directions_N_per_m": 0.2, "outer_atoms_move_out_from_slab_middle_A": [{"Cr": -0.04}, {"N": -0.27}], "moment_within_spheres_of_topmost_atoms_μB": [{"Cr": 2.52}, {"Cr": {"least": 1.83, "greatest": 2.62}}], "their_moment_within_spheres_in_the_crystal_μB": [{"Cr": 1.9}, {"Cr": 1.9}]}, "measured": ["Measured on Cr2N (P-31m): work function 3.45 eV (film, 298 K, ion-plasma coating on steel, glow-discharge cleaned, contact potential difference).", "Measured on Cr2N (P-31m): work function 3.45 eV (film, ion-plasma coating, glow-discharge cleaned, contact potential difference)."], "ground_state": {"method": "r²SCAN", "program": "dft", "energy_above_hull_meV_per_atom": 138, "magnetic_order": "antiferromagnetic"}, "notes_on_the_results": {"notes": ["Another cut of this face gives 1.73 J/m².", "The remaining notes are on the crystal's structure and ground state.", "Another structure of this formula, one built by analogy with a form of Mn₂N, in space group Pbcn, lies 11 meV per atom below the crystal.", "In its magnetic order, a distortion strains the crystal by up to 1.1% and shifts atoms by up to 0.08 Å, which is averaged out in the structure that is given."]}, "run_times": {"this_property": ["The learned potential PET-OMat, first guess at the structure, which DFT may not use (18 atoms): 8 s on 4 vCPUs (AMD EPYC).", "The learned potential PET-OMat, screening and relaxations of candidate slabs, 4 runs: from 42 s (at most 96 atoms, 1 face) to 3.4 min (at most 96 atoms, 10 faces) on 16 vCPUs, summing to 7.8 min.", "r²SCAN relaxation in a fixed cell, 6 runs (spin-polarised, cell with vacuum): from 19 min (36 atoms, 64 k-points, 9 steps) to 2.2 h (90 atoms, 18 k-points, 7 steps) on 16 vCPUs (AMD EPYC), summing to 6.0 h.", "r²SCAN single point, 3 runs (spin-polarised, cell with vacuum): from 12 min (72 atoms, 72 k-points) to 51 min (90 atoms, 45 k-points) on 32 vCPUs, summing to 1.7 h.", "r²SCAN single point, 7 runs (spin-polarised): from 59 s (18 atoms, 1,260 k-points) to 33 min (36 atoms, 144 k-points, cell with vacuum) on 16 vCPUs (AMD EPYC), summing to 66 min.", "Together these used 172 vCPU-hours.", "These runs were for 6 cuts of its faces together."]}}